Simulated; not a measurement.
{"formula": "Mg6Sn2N", "space_group": "Fm-3m", "property": "relaxed structure and formation energy", "method": {"name": "r²SCAN", "program": "dft", "known_error": "On alloys and other crystals with few anions or none in our tests, it missed measured formation enthalpies by 0.05 eV per atom and volumes by 1.5% on average. Its competing phases and elements may have used any of our builds. Put on one zero, their energies agreed within 0.13 meV per atom in nine of ten, but about one magnetic run in fifty ended in another state."}, "notes": ["A learned potential took the relaxation's first steps, and DFT finished it. No distortion of lower symmetry was looked for, except any that an order of spins or orbitals brings, so the crystal may be unstable against one.", "The values with spin–orbit coupling rest on a further run, with no atom moved. All the others leave it out.", "The hull is built from a list of measured and predicted phases of these elements, in the same method. Most of those were relaxed by a learned potential and then loosely by DFT, which in a few left the potential's cell as it was.", "The states at the Fermi level are averaged over about 0.1 eV.", "The formation energy is relative to hcp Mg, grey Sn and N₂ molecules.", "Our list of phases has no other structure of this formula, so none was compared."], "structure": {"cell": {"a": 8.819}, "sites": [["Mg", "24e", 0.2429, 0, 0], ["Sn", "8c", 0.25, 0.25, 0.25], ["N", "4a", 0, 0, 0]], "relaxed_in": "r²SCAN", "before_relaxation": {"source": "a calculated one from the Alexandria database", "space_group": "Fm-3m", "cell": {"a": 8.886}, "sites": [["Mg", "24e", 0.2437, 0, 0], ["Sn", "8c", 0.25, 0.25, 0.25], ["N", "4a", 0, 0, 0]]}}, "values": {"formation_energy_eV_per_atom": -0.377, "energy_above_hull_meV_per_atom": 53, "cohesive_energy_eV_per_atom": 2.77, "band_gap_eV": 0.0, "states_at_fermi_level_per_eV_per_atom": 0.36, "unenhanced_sommerfeld_coefficient_mJ_per_K2_per_mol_of_atoms": 0.84, "density_g_per_cm3": 3.85, "volume_Å3_per_atom": 19.06, "magnetic_order": "none", "formation_energy_with_spin_orbit_eV_per_atom": -0.378, "band_gap_with_spin_orbit_eV": 0.0, "states_at_fermi_level_with_spin_orbit_per_eV_per_atom": 0.35, "dimensions_of_bonding": 3, "is_polar": false, "nearest_neighbours_Å": {"Mg–N": 2.14, "Mg–Sn": 3.12}, "neighbours": {"Mg": "1 N at 2.14 Å, 4 Mg at 3.03 Å and 4 Sn at 3.12 Å", "Sn": "12 Mg at 3.12 Å [cuboctahedron]", "N": "6 Mg at 2.14 Å [NMg₆ octahedron]"}, "lowest_mixture_of_other_formulas": [{"formula": "Mg2Sn", "space_group": "Fm-3m", "share_of_atoms": 0.667, "formation_energy_eV_per_atom": -0.26, "structure_is_from": "the Materials Project"}, {"formula": "Mg3N2", "space_group": "Ia-3", "share_of_atoms": 0.278, "formation_energy_eV_per_atom": -0.922, "structure_is_from": "the Materials Project"}, {"formula": "Mg", "share_of_atoms": 0.056}], "energy_above_that_mixture_meV_per_atom": 53}, "notes_on_the_results": {"notes": ["The relaxed crystal is itself among the listed phases, one from Alexandria.", "No lower state came from starting with parallel or opposed spins. The first, coarse run had moments, which died in the relaxation."]}, "run_times": {"relaxation_and_ground_state": ["The learned potential PET-MAD, first guess at the structure, which DFT may not use (9 atoms): 11 s on 4 vCPUs (AMD EPYC).", "r²SCAN single point, 8 runs: from 5 s (9 atoms, 6×6×6 k-mesh, light settings) to 18 s (18 atoms, 108 k-points, spin-polarised, light settings) on 4 vCPUs (AMD EPYC), summing to 80 s.", "r²SCAN relaxation, 2 runs (9 atoms, 6×6×6 k-mesh, spin-polarised, 4 steps): 6 to 8 s each on 16 vCPUs (AMD EPYC).", "r²SCAN single point with band energies (9 atoms, 7×7×7 k-mesh, bands at 68 k-points): 8 s on 4 vCPUs (AMD EPYC).", "r²SCAN single point with density of states (9 atoms, 5×5×5 k-mesh, 10×10×10 k-mesh for the density of states): 6 s on 4 vCPUs (AMD EPYC).", "r²SCAN+SOC single point with density of states (9 atoms, 5×5×5 k-mesh, 10×10×10 k-mesh for the density of states): 10 s on 16 vCPUs (AMD EPYC).", "Together these used 13 vCPU-minutes."]}}